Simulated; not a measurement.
{"formula": "La2Ru3RhSi4", "space_group": "P-4m2", "property": "phonon-limited electrical resistivity", "method": {"name": "Harmonic phonons and their coupling to the electrons by linear response in r²SCAN, without spin–orbit coupling, and then the Boltzmann equation, whose result our own script scales to the converged plasma energy", "program": "dft", "known_error": "In our tests it gave 0.35 to 1.6 times the measured resistivities of 37 compounds, and typically 0.85 times."}, "notes": ["The mesh of phonons stands for a supercell 12 Å wide. The electrons' smearing of 0.4 eV, with which the phonons were calculated, can hide a weak charge-density wave. For the sums over the Fermi surface, the phonons and their coupling were interpolated onto a much denser mesh.", "The resistivity that is given without an axis is the inverse of the conductivity's mean over directions, the mean free path is a mean too, and the plasma energy a root mean square.", "In our tests on 20 superconductors, λ in r²SCAN was typically 1.5 times the value inferred from experiment."], "caution": "Some of these results are doubtful; see the notes after them.", "structure": {"cell": {"a": 4.202, "c": 10.098}, "sites": [["La", "2g", 0, 0.5, 0.2462], ["Ru", "1a", 0, 0, 0], ["Ru", "1b", 0.5, 0.5, 0], ["Ru", "1c", 0.5, 0.5, 0.5], ["Rh", "1d", 0, 0, 0.5], ["Si", "2g", 0, 0.5, 0.6134], ["Si", "2g", 0, 0.5, 0.8912]], "relaxed_in": "r²SCAN", "starting_structure": "a guess, made by putting other elements into another crystal's structure, and relaxing or resizing it with learned potentials"}, "values": {"resistivity_300K_microohm_cm": 23, "resistivity_by_axis_300K_microohm_cm": {"a": 35, "c": 14}, "resistivity_rise_300K_percent_per_K": 0.38, "resistivity_77K_microohm_cm": 3.2, "resistivity_of_8nm_wire_along_best_of_three_axes_300K_microohm_cm": 25, "current_weighted_mean_free_path_300K_nm": 8.3, "drude_lifetime_300K_fs": 14, "electronic_thermal_conductivity_by_wiedemann_franz_300K_W_per_m_K": 32, "plasma_energy_eV": 3.9, "plasma_energy_by_axis_eV": {"a": 3.2, "c": 5.0}, "root_mean_square_fermi_speed_1e6_m_per_s": 0.49, "states_of_both_spins_at_fermi_level_per_eV_per_atom": 0.42, "electron_phonon_coupling_lambda": 0.29, "transport_electron_phonon_coupling": 0.31, "phonon_energy_below_which_half_of_the_transport_coupling_lies_meV": 16, "phonon_energy_below_which_half_of_the_resistivity_at_77K_lies_meV": 13}, "ground_state": {"method": "r²SCAN", "program": "dft", "energy_above_hull_meV_per_atom": 0, "magnetic_order": "none"}, "notes_on_the_results": {"notes": ["In μΩ cm, the resistivity is 1207 times the transport coupling, λ_tr, over the square of the plasma energy in eV, times 0.93 for how fully 300 K excites the phonons, and times 0.99 for the rest: the current favours the states that scatter least, and the bands change within kT of the Fermi level. The rise with temperature and the value at 77 K are by Ziman's formula, which at 77 K lay 10 to 80% above the full Boltzmann equation in our tests.", "The wire is a square one along c, the best of three directions at right angles, whose walls scatter every electron diffusely. Wires in other directions may differ: in our two tests on cubic metals, they gave up to 7% more in NiAl, and about twice as much in ReO₃.", "The mean free path isn't scaled to the converged plasma energy, and its convergence with the mesh for the Fermi surface wasn't checked. With an eighth of the points on the mesh for the Fermi surface, the resistivity comes out within 1%, and the wire's differs by 1%. The full mesh's density of states is within 3% of the converged one. The phonons' own mesh wasn't refined. At q = (0, 0, 0.5), q = (0.5, 0, 0.5) and q = (0.5, 0.5, 0.5) in the reciprocal axes of the cell that is given, where a distortion would double the primitive cell, the phonons are merely interpolated, so an instability there could be missed."]}, "run_times": {"this_property": ["r²SCAN single point, 2 runs (10 atoms): 11 s (64 k-points) and 33 s (486 k-points) on 4 vCPUs (Intel Xeon).", "r²SCAN relaxation (10 atoms, 256 k-points, 2 steps): 9 s on 16 vCPUs (Intel Xeon).", "r²SCAN DFPT electron–phonon coupling with its ground state, Boltzmann resistivity and Eliashberg equations (10 atoms, 216 k-points, 8-point q-mesh, 4,096-point fine k- and q-mesh): 38 min on 60 vCPUs (Intel Xeon).", "Together these used 38 vCPU-hours."]}}